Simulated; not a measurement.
{"formula": "AgNTe2", "space_group": "Cmmm", "property": "electric field gradients and quadrupole couplings", "method": {"name": "r²SCAN+rVV10", "program": "dft", "known_error": "In our tests on 74 crystals, 83 quadrupole couplings of various elements lay typically 10% from the measured ones, and within 25% four times in five, though small ones can be far off."}, "notes": ["The gradients are for atoms at rest. Vzz is the tensor's principal value of largest size. A coupling is the size of eQVzz/h, for the isotope's tabulated quadrupole moment Q (Stone, IAEA, INDC(NDS)-0833, 2021).", "Spin–orbit coupling is left out, which can move the gradients at and beside Te. In our tests it moved some heavy elements' by next to nothing, and Bi's in Bi₂Se₃ by over half."], "caution": "Some of these results are doubtful; see the notes after them.", "values": {"sites": {"Ag": {"Vzz_1e21_V_per_m2": 12.1, "asymmetry": 0.1}, "N": {"Vzz_1e21_V_per_m2": -11.4, "asymmetry": 0.01, "Vzz_axis": "along a (towards a neighbouring N)", "isotope": "14N", "quadrupole_coupling_size_MHz": 5.65, "highest_NQR_line_MHz": 4.25}, "Te": {"Vzz_1e21_V_per_m2": 41.7, "asymmetry": 0.47}}}, "structure": {"cell": {"a": 6.016, "b": 7.863, "c": 10.282}, "sites": [["Ag", "4g", 0.2495, 0, 0], ["N", "4h", 0.409, 0, 0.5], ["Te", "8m", 0.25, 0.25, 0.1917]], "relaxed_in": "r²SCAN+rVV10", "starting_structure": "a calculated one from the Alexandria database"}, "ground_state": {"method": "r²SCAN+rVV10", "program": "dft", "energy_above_hull_meV_per_atom": 105, "magnetic_order": "none"}, "notes_on_the_results": {"notes": ["By Löwdin's projections, N's p orbital along the axis of Vzz holds 1.35 electrons, and the two across it 0.99 each on average. These counts move charge from anions to cations, so they compare only between sites with like neighbours, and to about 0.03 electron. In our tests such counts followed large changes of a gradient, but not always those of about 10%.", "At Ag and Te, a coarser mesh of k-points may change the gradient by up to a quarter, or by 0.04 × 10²¹ V/m² where it is small.", "The remaining notes are on the crystal's structure and ground state.", "The crystal's relaxation began in space group P-1 with 8 atoms in the primitive cell, and ended within 0.03 Å of the higher symmetry of space group Cmmm."]}, "run_times": {"this_property": ["r²SCAN+rVV10 single point with electric field gradients, 2 runs (8 atoms): 26 s (832 k-points) and 41 s (1,568 k-points) on 16 vCPUs (AMD EPYC).", "r²SCAN+rVV10 single point (8 atoms, 384 k-points): 25 s on 16 vCPUs (AMD EPYC).", "Together these used 25 vCPU-minutes."]}}